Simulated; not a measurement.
{"formula": "Zn2MoO4(TeO3)", "space_group": "P2_1", "property": "large polarons", "method": {"name": "r²SCAN, by Fröhlich's model and Feynman's solution of it, from the band masses, the Born charges and the vibrations at Γ", "program": "dft", "known_error": "In our tests on six simple semiconductors and halides, the electrons' coupling lay within 20% of the value that follows from measurements in five (listed by Devreese, arXiv:cond-mat/0004497) and was half of it in CuCl (whose measured phonon we took from memory), and holes, edges of d or f bands and compounds of Pb, Bi or Po weren't tested."}, "notes": ["Spin–orbit coupling is left out. Where an edge is made of the levels of Te, other than s levels, it can change that carrier's mass severalfold, and the other values change with the mass.", "Masses are in electron masses, at the polar phonons' energy from each band edge, and α is the Fröhlich coupling. The model leaves out short-range forces, which can trap a carrier whatever its α.", "Here k is in the reciprocal vectors of the cell that is given.", "The remaining notes are on the crystal's structure and ground state.", "In a wide-gap oxide of Ti, V, Nb, Ta, Mo or W, the gap in r²SCAN is typically 0 to 15% below the measured edge of absorption, by our tests."], "values": {"electron_frohlich_coupling": 4.37, "electron_polaron_binding_meV": 216, "electron_polaron_mass_m_e": 7.7, "hole_frohlich_coupling": null, "hole_polaron_binding_meV": null, "hole_polaron_mass_m_e": null, "mean_longitudinal_polar_phonon_meV": 46}, "structure": {"cell": {"a": 5.163, "b": 8.43, "c": 7.267, "beta": 99.53}, "sites": [["Zn", "2a", 0.0233, 0, 0.2616], ["Zn", "2a", 0.4476, 0.176, 0.9859], ["Mo", "2a", 0.4227, 0.67, 0.4832], ["Te", "2a", 0.0141, 0.8886, 0.8574], ["O", "2a", 0.1882, 0.346, 0.954], ["O", "2a", 0.2057, 0.6972, 0.8689], ["O", "2a", 0.2212, 0.5204, 0.5522], ["O", "2a", 0.2454, 0.8484, 0.4473], ["O", "2a", 0.2522, 0.9891, 0.0487], ["O", "2a", 0.2872, 0.1935, 0.3453], ["O", "2a", 0.4966, 0.1096, 0.7337]], "relaxed_in": "r²SCAN", "starting_structure": "a measured one from the Crystallography Open Database"}, "ground_state": {"method": "r²SCAN", "program": "dft", "energy_above_hull_meV_per_atom": 0, "magnetic_order": "none"}, "notes_on_the_results": {"notes": ["ε∞ is 3.82 and ε₀ is 10.3, and 1/ε∞ − 1/ε₀, as a mean over directions, is 0.164. The longitudinal polar modes that screen most lie between 17 and 111 meV. One mean stands for them only roughly.", "Electrons, at Γ: the conductivity mass is 2.6, and α uses ⟨√m⟩² = 2.1. Summed over the polar modes, α is 4.37, and with a mean phonon of 46 meV the length √(ħ/2mω) is 6.3 Å. The polaron is bound by 216 meV, and its mass is 7.7.", "Holes, at a point near k = (0, 0.33, 0): the conductivity mass is 6.1, and α uses ⟨√m⟩² = 6.3. Summed over the polar modes, α is 7.62, and with a mean phonon of 46 meV the length √(ħ/2mω) is 3.6 Å. The polaron is bound by 419 meV, and its mass is 250. With the band's anisotropy, the coupling adds to the polaron's mass, to first order, as α = 9.86 would in a round band. By direction and band, the masses run from about 2.6 to 26 or more, so one mass stands for them only roughly. The polaron's binding and mass are unsure, since so strongly coupled a carrier may well trap itself and hop, which a large polaron's model doesn't describe. None of these numbers for the holes counts as a value, since in some directions their band turns back short of the energy at which its mass is fitted, so that the fitted masses jump from one direction to the next, and since in r²SCAN another valley, or a flat stretch of the band, lies within 0.05 eV of their edge, and the model leaves that out.", "Each band within 0.12 eV of an edge is calculated out to 0.4 Å⁻¹ from it, and interpolated smoothly between the calculated directions. The conductivity mass is from the carriers' mean squared speed in those bands, by Boltzmann's weights. Their kT is set to two fifths of the phonons' energy, so that a parabolic band's current would be carried at that energy.", "For the coupling and the range of masses, a band is taken as a parabola in each direction, which understates α and the polaron's mass where it flattens further out. Where it doesn't reach the phonons' energy, the parabola is fitted where it comes nearest to that, and is rough. In the coupling, a split-off band counts by its Boltzmann factor at 300 K, or is left out if it's over 0.04 eV away and flat in some direction. A polaron's mass is the conductivity mass times the factor that Feynman's whole solution gives for the ellipsoid that best fits its band."]}, "run_times": {"this_property": ["r²SCAN DFPT Γ-point phonons, permittivity and Born charges with their ground state (22 atoms, 36 k-points, further k-points of its own for the field's response): 92 s on 16 vCPUs (AMD EPYC).", "r²SCAN single point with band energies, 2 runs (22 atoms, 36 k-points): 27 s (bands at 105 k-points) and 33 s (bands at 196 k-points) on 16 vCPUs (AMD EPYC).", "Together these used 41 vCPU-minutes."]}}